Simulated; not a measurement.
{"formula": "Ba2Bi2O7", "space_group": "Imma", "property": "point defect", "of": {"defect": "Bi on Ba's site", "site": ["Ba", "4a", 0, 0, 0]}, "method": {"name": "HSE06 supercell at one k-point, with the atoms held where r²SCAN left them after a search in PBEsol, and corrected for its size", "program": "VASP 6.6.1, with our DFT code for the band gap and the permittivities, and pydefect 0.10.1 for the correction"}, "notes": ["Charges from +3 to +1 were calculated, in a supercell of 88 atoms whose images lie 11.4 Å apart. There, at one mean-value k-point, away from Γ, VASP relaxed eleven defect structures with PBEsol, and then, with r²SCAN, the best at each charge that the defect held. A relaxation stops, often at its first step in the second functional, once it is predicted to gain under 4 meV more in the first or 8 meV in the second, and that gain is counted. One that runs out of steps may have up to 50 meV left. The size correction (after Kumagai and Oba) uses a static permittivity of 16.5 to 19.4 by axis. Of two sites it is on the one that is lowest at a charge of +3, by 0.01 eV in PBEsol. Its other charges were started only there, and on another site its levels may differ.", "Only the nearest neighbours are listed, so longer bonds may be left out.", "A shallow level's depth isn't the hybrid's own, since the model takes its mass and permittivity from the study in r²SCAN."], "caution": "Some of these results are doubtful; see the notes after them.", "structure": {"cell": {"a": 8.011, "b": 11.038, "c": 8.175}, "sites": [["Ba", "4a", 0, 0, 0], ["Ba", "4c", 0.25, 0.25, 0.25], ["Bi", "4b", 0, 0, 0.5], ["Bi", "4d", 0.25, 0.25, 0.75], ["O", "4e", 0, 0.25, 0.8512], ["O", "8h", 0, 0.0915, 0.2851], ["O", "16j", 0.204, 0.1192, 0.5673]], "relaxed_in": "r²SCAN", "starting_structure": "a guess, made by putting other elements into another crystal's structure, and relaxing or resizing it with learned potentials"}, "values": {"host_band_gap_eV": 1.43, "stable_charges": [1, 0], "further_charges_may_be_stable": true, "transition_levels": [{"charges": "+1/0", "above_valence_band_eV": 1.42, "below_conduction_band_eV": 0.01, "kind": "shallow donor"}]}, "ground_state": {"method": "r²SCAN", "program": "our DFT code", "energy_above_hull_meV_per_atom": 0, "magnetic_order": "none"}, "notes_on_the_results": {"notes": ["VASP then ran HSE06 on one of the defect's structures and on the perfect cell, with the atoms held. Those are the states that were stable in r²SCAN or might become so, and the hybrid hasn't tested any other charge. The valence-band top is the perfect cell's highest level, moved by r²SCAN's step from its k-point to the true top, and the gap of 1.4 eV is HSE06's by our DFT code. These values leave out spin–orbit coupling, which widens the ground state's gap by 0.03 eV.", "As the Fermi level rises through the gap, the defect's charge goes from +1 to 0. (+1/0) is shallow: no supercell had that charge, and a hydrogen-like model with a calculated band mass of 0.32 free-electron masses binds it by roughly 0.013 eV. No negative state was found to be stable in the gap.", "Counting from the valence-band top, the study from r²SCAN's energies, in the same gap, has (+1/0) shallow, about 0.013 eV from the conduction-band bottom by a hydrogen-like model.", "At a charge of +1, it has 7 O at 2.22 to 2.80 Å, where Ba had 8 O at 2.54 to 3.02 Å (of which 1 O is now 3.55 Å away), and lies 0.4 Å off the site.", "No run was made at a charge of 0, so a deeper state there isn't ruled out. No run was made at a negative charge, since the search stops where PBEsol shows no level of the defect's own for more electrons, so such a state isn't ruled out.", "The remaining notes are on the crystal's structure and ground state.", "At its size, the gap in r²SCAN is typically 20 to 40% too narrow, by our tests, and can be under half the real one."], "on_the_method": {"known_error": "This sort of defect wasn't checked systematically, but donors' levels deeper than 0.1 eV were 0.3 eV from measured ones on average, and anion vacancies' 0.5 eV."}}, "run_times": {"this_property": ["Our DFT code, r²SCAN single point (22 atoms, 3×3×3 k-mesh): 15 s on 4 vCPUs (AMD EPYC).", "Our DFT code, HSE06 single point with band energies (22 atoms, 48 k-points, bands at 3 k-points): 19 min on 16 vCPUs (AMD EPYC).", "Our DFT code, r²SCAN single point with band energies (22 atoms, 4×4×4 k-mesh, bands at 4 k-points): 18 s on 4 vCPUs (AMD EPYC).", "Our DFT code, r²SCAN DFPT Γ-point phonons, permittivity and Born charges with their ground state (22 atoms, 4×4×4 k-mesh, further k-points of its own for the field's response): 2.5 min on 16 vCPUs (AMD EPYC).", "pydefect, finite-size charge corrections, 15 runs: 2 to 3 s each on 4 vCPUs, summing to 38 s.", "Its runs, timed or not, include those on the perfect crystal, and the semilocal search for the defect's structures."]}}